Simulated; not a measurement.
{"step": "Ir(hfac)(CO)2* → Ir(CO)2* + hfac*", "covered_by": "Si*, 4 in the cell, or 2.2 a nm²", "abbreviations": {"hfac": "hexafluoroacetylacetonate, C5HO2F6"}, "face": "Ir(211)", "about": "Part of a network of reactions for the thermal atomic layer deposition of Ir on itself. The slab was cut from the crystal at rev-vdW-DF2's lattice (a = 3.859 Å), and is 8.5 Å thick, with its lowest 50% of atoms held. It has (111) terraces three atoms wide, between (100) steps. In rev-vdW-DF2's tests of this slab with Cl, CO and an adatom, a finer k-mesh than the energies' moved an energy of adsorption by up to 0.008 eV (0.4%), a wider cell (where the site was the same) by 0.009 eV (0.5%), and more held layers by 0.02 eV (1.2%), where the percentages are of those energies' mean size.", "method": "Plane-wave PAW DFT in our DFT code. rev-vdW-DF2 made the structures and vibrations, from starts that learned potentials proposed, and r²SCAN+rVV10, optB88-vdW and RPBE are single points on those structures. optB88-vdW is close kin to rev-vdW-DF2, so their agreement shows little. RPBE has no dispersion, so it binds large fragments too weakly, to the slab and to each other. A star marks what is adsorbed. Energies are electronic, with no zero-point energy unless they say so. PET-MAD ran with D3 dispersion. The slab is Ir120, with its lowest 60 atoms held, in a cell of 1.82 nm² by 27.5 Å, with a dipole correction. Its k-mesh is 2×2 shifted for structures and 2×2 shifted for energies, which are extrapolated from a Gaussian smearing of 0.2 eV. Each energy had a search for lower electronic states. rev-vdW-DF2's also tested for a magnet, and the other methods have spin only where it found one. In a bond or a structure the slab's atoms are marked (s) and the layer's (l), and z is from the slab's highest atom under the layer alone. Atoms count as bonded within 1.22 times the sum of their covalent radii plus 0.1 Å, and hollows of different stacking aren't told apart. Wavenumbers are with the slab held still, so by the reduced mass the stretch of a bond to one of its atoms is too low, by up to about half where that atom is much the lighter. The layer is held still too, so the stretch of a heavy atom's bond to one of its light atoms can be several times too low. The layer serves as the surface. Its atoms stay near their places in the lowest arrangement found in which all touch the slab, and none of the slab's moves by over about 1.8 Å. Each energy is taken against that layer alone. Whatever the equation names is added to the whole layer. Whether such a layer would form, or last at a process's temperature, isn't tested here. Each reactant and product is at its lowest found, in a cell of its own with the whole layer.", "the_layer_alone_in_rev-vdW-DF2": {"copies_by_their_bonds": {"Si to 5 Ir": 4}}, "search": "The learned potential PET-MAD began 32 scans, and refined the lowest. DFT tried 2 of its lowest paths, and a lower one may exist. Moves between sites are taken to be faster than the step.", "known_errors": ["Against 15 barriers of small molecules on Ru, Rh, Ir and NiAl, derived from measurements (three are those of functionals that match molecular beams, one of them RPBE), the mean absolute error was 0.41 eV (46% of the mean size) in rev-vdW-DF2, 0.50 (55%) in r²SCAN+rVV10, 0.35 (39%) in optB88-vdW and 0.16 (18%) in RPBE. On average rev-vdW-DF2 put the 7 from the gas 0.56 eV (77%) too low, the 5 splittings on the surface 0.29 eV (31%) too low and the 3 recombinations 0.28 eV (22%) too high. In rev-vdW-DF2, 29 differences between them of over 0.2 eV (0.87 on average) were 58% off, and 86% had the right sign. So rev-vdW-DF2 missed our pass mark (0.2 eV and 25%, with differences under 50% off and 85% right in sign). RPBE met it. Trends between faces are barely tested. No measured case had a halogen, a precursor or a large ligand, or was on Mo or a silicide.", "In all 26 whole reactions that were checked against tabulated enthalpies (of metal halides, carbonyls and RuO₄), all four methods put the way from the gaseous precursor to the film too far uphill, by a mean 1.6 to 1.9 eV a molecule (47% to 57% of the mean size). Their spread doesn't show this error, and how it's shared among the steps is unknown.", "That check is of clean faces. Among spectators only two values were checked, water's binding among O on Ru and CO's barrier to burning among O on Rh (with 0.44 of a layer, against the measured 0.5), and the mean absolute error was 0.18 eV (20% of the mean size) in rev-vdW-DF2, 0.33 (37%) in r²SCAN+rVV10, 0.18 (21%) in optB88-vdW and 0.27 (30%) in RPBE. These are too few for a pass.", "A lower arrangement may exist. A fragment that is no step's reactant has seldom had such a start.", "Of 161 random states and tops on covered faces, a search twice as long from another seed found one lower by over 0.1 eV for 29 (18%), by 1.12 eV at most, and only a higher one for 25. It found one for 1 of the 2 that had none.", "In 14 random cases with no spin in the narrower cells, VASP's r²SCAN+rVV10 gave the saddles' heights over their two ends within 0.008 eV of this program's on average (1.0% of their mean size), and 0.04 eV at worst."], "outcome": "The top is a saddle that was converged on DFT's forces, with a negative curvature along its mode. DFT relaxations from its two sides gave the structures before and after it. Those could stop at 0.05 eV/Å, so either may be a shelf and no true minimum.", "top_above_the_reactants_eV": {"covered": {"rev-vdW-DF2": 0.71, "r²SCAN+rVV10": 0.72, "optB88-vdW": 0.75, "RPBE": 1.1, "range": "0.39 eV, 48% of their mean size (0.04 eV without RPBE)"}, "clean": {"rev-vdW-DF2": 0.31, "r²SCAN+rVV10": 0.34, "optB88-vdW": 0.26, "RPBE": 0.08}}, "top_above_the_free_molecule_eV": {"covered": {"rev-vdW-DF2": -2.71, "r²SCAN+rVV10": -3.45, "optB88-vdW": -2.65, "RPBE": 0.28, "range": "3.73 eV, 164% of their mean size (0.80 eV without RPBE)", "signs": "differ, but only by RPBE's"}, "clean": {"rev-vdW-DF2": -3.9, "r²SCAN+rVV10": -4.67, "optB88-vdW": -3.86, "RPBE": -1.57}}, "rise_of_the_top_from_the_clean_face_eV": {"rev-vdW-DF2": 1.19, "r²SCAN+rVV10": 1.22, "optB88-vdW": 1.21, "RPBE": 1.85, "range": "0.66 eV, 48% of their mean size (0.03 eV without RPBE)", "signs": "agree"}, "rates": {"about": "By transition-state theory, at kT/h over the highest in free energy of the top and the two sides, with no tunnelling, diffusion or count of equivalent paths. Where two fragments meet, a constant is per site, and is to be multiplied by both coverages. The adsorbate's atoms vibrate harmonically on a rigid slab, with imaginary modes and those under 50 cm⁻¹ raised to that, which understates the entropy of what is loosely bound. They leave out the layer's own vibrations and the entropy of its arrangements. The products apart have no energy here, so no rise to them is counted.", "°C": [200, 300, 400], "forward": {"rev-vdW-DF2_zero_point_change_to_the_top_eV": -0.05, "rev-vdW-DF2_prefactor_over_the_top_at_300_°C_per_s": "6.6e+11", "log10_rate_constant_per_s": {"rev-vdW-DF2": [4.8, 6.1, 6.9], "r²SCAN+rVV10": [4.7, 5.9, 6.8], "optB88-vdW": [4.3, 5.6, 6.6], "RPBE": [0.6, 2.6, 4.0], "range": [4.2, 3.5, 2.9], "range_without_RPBE": [0.5, 0.5, 0.3]}}, "from_the_gas": {"about": "Of an ideal gas that is trapped at every collision, and then either leaves or takes this step, on 15 sites a nm².", "collisions_per_site_and_s_at_10_Pa": [3800.0, 3400.0, 3200.0], "log10_chance_per_collision": {"rev-vdW-DF2": [0.0, 0.0, 0.0], "r²SCAN+rVV10": [0.0, 0.0, 0.0], "optB88-vdW": [0.0, 0.0, 0.0], "RPBE": [-10.5, -10.0, -9.6], "range": [10.5, 10.0, 9.6], "range_without_RPBE": [0.0, 0.0, 0.0]}}}, "in_rev-vdW-DF2": {"apart": {"Ir(hfac)(CO)2*": "Ir to 2 Ir and 1 Si; C to 1 Ir (×3); O to 1 Si; O to 1 Ir"}, "along_the_path": {"before": {"eV_against_the_top_on_the_structures_mesh": -0.14, "parting_Ir1–O6_Å": 2.35, "bonded": "Ir to 2 Ir and 1 Si; C to 1 Ir (×4); O to 1 Si (×2); O to 1 Ir"}, "top": {"eV_against_the_top_on_the_structures_mesh": 0.0, "parting_Ir1–O6_Å": 2.48, "bonded": "Ir to 2 Ir and 1 Si; C to 1 Ir (×4); O to 1 Si (×2); O to 1 Ir"}, "after": {"eV_against_the_top_on_the_structures_mesh": -0.95, "parting_Ir1–O6_Å": 4.15, "bonded": "Ir to 4 Ir and 1 Si; C to 1 Ir (×4); O to 1 Si (×2); O to 1 Ir"}}, "at_the_top": {"bonds_to_the_slab_Å": {"Ir1–Si(l)": [2.4], "Ir1–Ir(s)": [2.72, 2.79], "C4–Ir(s)": [1.97], "O5–Si(l)": [1.85], "O6–Ir(s)": [2.12], "C7–Ir(s)": [2.19], "C8–Ir(s)": [2.17], "C10–Ir(s)": [2.18], "O11–Si(l)": [1.7]}, "own_bonds_Å": {"Ir1–C2": 1.87, "C2–O3": 1.16, "Ir1–C4": 1.93, "C4–O5": 1.28, "O6–C7": 1.37, "C7–C8": 1.46, "C8–C10": 1.52, "C10–O11": 1.42, "C10–C12": 1.55, "C12–F13": 1.35, "C12–F14": 1.36, "C12–F15": 1.36, "C7–C16": 1.54, "C16–F17": 1.35, "C16–F18": 1.36, "C16–F19": 1.35}, "bader_charge_e": -2.27, "bader_charges_e": {"Ir1": 0.18, "C2": 0.96, "O3": -1.09, "C4": 0.54, "O5": -1.29, "O6": -0.96, "C7": 0.52, "C8": -0.09, "C10": 0.44, "O11": -1.27, "C12": 1.74, "F13": -0.65, "F14": -0.61, "F15": -0.64, "C16": 1.76, "F17": -0.61, "F18": -0.64, "F19": -0.63}, "work_function_eV": {"the_layer_alone": 5.41, "with_it": 5.74}, "wavenumbers_cm-1": "7 46 48 59 62 67 69 81 88 101 118 121 174 202 208 220 237 259 296 324 331 372 380 434 439 442 468 471 488 501 507 513 517 543 592 620 652 653 688 733 766 789 905 916 960 1058 1065 1080 1096 1115 1158 1184 1260 1279 1394 2005 3044", "structure_Å": "Ir1 0.00 0.00 1.45; C2 -0.76 -0.14 3.15; O3 -1.24 -0.23 4.20; C4 0.41 -1.86 1.11; O5 0.07 -2.96 1.67; O6 2.25 0.98 1.87; C7 2.46 2.32 2.06; C8 1.56 3.45 1.93; H9 1.94 4.30 2.52; C10 0.11 3.68 1.54; O11 -0.77 2.61 1.86; C12 -0.45 4.83 2.43; F13 -1.71 5.18 2.09; F14 -0.47 4.45 3.73; F15 0.31 5.96 2.38; C16 3.58 2.46 3.11; F17 3.15 1.95 4.29; F18 3.94 3.75 3.35; F19 4.69 1.79 2.75; Ir(s) 0.81 1.47 -0.77; Ir(s) 1.36 -1.29 -0.52; Si(l) -1.64 1.62 0.79; Si(l) -0.66 -4.22 0.52; Ir(s) 3.21 0.60 0.02; Ir(s) 2.76 3.30 0.13; Ir(s) 0.30 4.18 -0.57"}}, "notes": ["Ir(hfac)(CO)2* is bound differently on the clean face (Ir to 5 Ir; C to 1 Ir (×4); O to 1 Ir), so the two faces' values are of unlike states."], "doubts": ["Some of these results are doubtful; see the notes after them."], "notes_on_the_results": {"doubts": ["In rev-vdW-DF2 1 of 4 starts of Ir(hfac)(CO)2* on the clean face didn't stay as they were. The lowest of those became Ir(hfac)(CO)* + CO*, 0.40 eV below the given state, which may be short-lived.", "On a rigid slab the saddle has no imaginary mode, so its lowest one is left out of the rates."]}, "run_times": ["a search for a fragment's layers with the learned potential PET-MAD (163 atoms): 6,478 s on 16 vCPUs (Intel Xeon).", "anneals by molecular dynamics, and relaxations with a learned potential, and not DFT (124 atoms): 104 s on one shared H100.", "relaxations with a learned potential, and not DFT (124 atoms): 1 s on one shared H100.", "rev-vdW-DF2 relaxation of a slab in our DFT code, 5 runs (124 atoms): 180 to 407 s each on 16 vCPUs (AMD EPYC, Intel Xeon).", "rev-vdW-DF2 single point on a slab in our DFT code, with a search for lower electronic states, 4 runs (124 to 143 atoms): 116 to 836 s each on 16 vCPUs (AMD EPYC, Intel Xeon).", "a search for a fragment's poses with the learned potential PET-MAD (143 atoms): 3,076 s on 16 vCPUs (Intel Xeon).", "a search for a step's saddles with the learned potential PET-MAD (143 atoms): 2,460 s on 16 vCPUs (AMD EPYC).", "rev-vdW-DF2 search for a saddle and its ends in our DFT code, with the learned potential PET-MAD choosing the steps (143 atoms): 3,524 s on 16 vCPUs (AMD EPYC).", "r²SCAN+rVV10 single point on a slab in our DFT code, with a search for lower electronic states, 2 runs (124 to 143 atoms): 517 to 532 s each on 16 vCPUs (Intel Xeon).", "optB88-vdW single point on a slab in our DFT code, with a search for lower electronic states, 2 runs (124 to 143 atoms): 128 to 153 s each on 16 vCPUs (Intel Xeon).", "RPBE single point on a slab in our DFT code, with a search for lower electronic states, 2 runs (124 to 143 atoms): 52 to 101 s each on 16 vCPUs (AMD EPYC).", "rev-vdW-DF2 force constants of an adsorbate by finite differences in our DFT code, 4 runs (143 atoms): 1,251 to 4,970 s each on 16 vCPUs (AMD EPYC, Intel Xeon)."]}